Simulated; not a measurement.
{"formula": "K3Cr3TiO8", "space_group": "R-3m", "property": "orbital make-up of the electronic states", "method": {"name": "r²SCAN+U (U = 1 eV on Cr and 1.4 eV on Ti), with Löwdin's projections of the states", "program": "our DFT code", "known_error": "In our tests on eleven compounds of Cr to Ni, VASP's U, which acts on other orbitals than our DFT code's, gave the d states 1 to 9 points more of the valence edge, in one made the lowest empty state another band's, and moved the d states' centre up by up to 0.4 eV and the anion's p down by up to 0.6 in the five where those were compared, while another choice of orbitals often changes a share by 10 to 60% of itself."}, "notes": ["Our DFT code projects the states on free atoms' orbitals, made orthogonal by Löwdin's method, and our own script averages over energy, so counts and shares are approximate.", "A shell's centre is the mean energy of the middle 80% of its filled states, over all its element's atoms, and its marks are the means around their 10% and 90% points. Its count includes its share of the bonds, so a formally empty shell has one too.", "What a shell has below the lowest energy that is counted, as in the 2s bands of N, O and F, is left out, so its count can be short.", "Energies are from the valence-band top, and states are counted down to −12 eV, or −17 for K 3p. A shell may have gaps between its marks, so its centre is a mean and needn't be a level. Weight in a distant band can pull a mark far out, and the centre too.", "The U lowers the filled states of the shell that it acts on and raises the empty ones, so these figures depend on its size.", "The shares of the highest filled and the lowest empty state are means over any states that are degenerate with them. Those within 0.3 eV can differ, since a flatter band nearby can outweigh that state.", "The rest of the states lies in shells that aren't named, such as most elements' outer s, or in no orbital, as between the atoms. Most metals' empty p shells aren't projected on, so their neighbours' counts and shares take in part of that weight.", "The remaining notes are on the crystal's structure and ground state.", "In our tests on oxides, the gap in r²SCAN with a U missed measured ones by 0.5 eV on average, and was about as often too wide as too narrow.", "r²SCAN+U can choose the wrong magnetic order, or give one to a crystal that really has none."], "caution": "The crystal's structure or ground state is in some doubt; see the notes after the results.", "structure": {"cell": {"a": 5.993, "c": 18.368}, "sites": [["K", "9d", 0.5, 0, 0.5], ["Cr", "9e", 0.5, 0, 0], ["Ti", "3a", 0, 0, 0], ["O", "6c", 0, 0, 0.2777], ["O", "18h", 0.1631, 0.8369, 0.0558]], "relaxed_in": "r²SCAN+U (U = 1 eV on Cr and 1.4 eV on Ti)", "starting_structure": "a calculated one from the Alexandria database"}, "values": {"filled_shells": {"K 3p": {"electrons_per_atom": 5.9, "centre_eV": -13.39, "lower_mark_eV": -14.2, "upper_mark_eV": -12.9}, "Cr 3d": {"electrons_per_atom": 4.1, "centre_eV": -2.05, "lower_mark_eV": -4.8, "upper_mark_eV": -0.2}, "Ti 3d": {"electrons_per_atom": 1.9, "centre_eV": -4.0, "lower_mark_eV": -5.1, "upper_mark_eV": -2.3}, "O 2p": {"electrons_per_atom": 5.0, "centre_eV": -3.14, "lower_mark_eV": -4.8, "upper_mark_eV": -1.3}}, "shares_within_0.3_eV_of_the_valence_band_top_percent": {"Cr 3d": 62, "O 2p": 34, "Ti 3d": 1, "the rest": 4}, "shares_within_0.3_eV_of_the_conduction_band_bottom_percent": {"Ti 3d": 72, "Cr 3d": 14, "O 2p": 9, "the rest": 5}, "shares_of_the_highest_filled_state_percent": {"Cr 3d": 60, "O 2p": 36, "Ti 3d": 1, "the rest": 3}, "shares_of_the_lowest_empty_state_percent": {"Ti 3d": 67, "Cr 3d": 18, "O 2p": 6, "the rest": 9}}, "ground_state": {"method": "r²SCAN+U", "program": "our DFT code", "energy_above_hull_meV_per_atom": 20, "magnetic_order": "antiferromagnetic"}, "notes_on_the_results": {"notes": ["The highest energy at which K 3p holds most of the states is −12.79 eV, and the next band begins 6.95 eV above that.", "The remaining notes are on the crystal's structure and ground state.", "In its magnetic order, a distortion shifts atoms by up to 0.01 Å, which is averaged out in the structure that is given."]}, "run_times": {"this_property": ["Our DFT code, r²SCAN+U single point with density of states (30 atoms, 60 k-points, 480-point k-mesh for the density of states, spin-polarised): 8.6 min on 16 vCPUs (Intel Xeon)."]}}